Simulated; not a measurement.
{"formula": "BaCuFeF7", "space_group": "C2", "property": "magnetic ground state among collinear orders", "method": {"name": "r²SCAN+U (U = 2.5 eV on Fe)", "program": "dft", "known_error": "On oxides and halides with a U in our tests, it told rightly whether a magnet has a net moment or is an antiferromagnet in 158 of 184, missed measured ordered moments by 0.3 μB on average, and gave an order to 10 of 11 that really have none. Its competing phases and elements may have used any of our builds. Put on one zero, their energies agreed within 0.13 meV per atom in nine of ten, but about one magnetic run in fifty ended in another state."}, "notes": ["The moments are spins alone, and a site's is that within a sphere whose radius is about 0.4 of its atom's shortest bond.", "A label such as F3 counts that element's sites, in the structure's order."], "caution": "Some of these results are doubtful; see the notes after them.", "structure": {"cell": {"a": 10.683, "b": 9.957, "c": 5.63, "beta": 118.78}, "sites": [["Ba", "2a", 0, 0, 0], ["Ba", "2b", 0, 0.3693, 0.5], ["Cu", "4c", 0.1844, 0.7856, 0.6278], ["Fe", "4c", 0.1919, 0.5752, 0.14], ["F", "2a", 0, 0.4901, 0], ["F", "2b", 0, 0.8645, 0.5], ["F", "4c", 0.1211, 0.6229, 0.7651], ["F", "4c", 0.1245, 0.1414, 0.7611], ["F", "4c", 0.131, 0.7375, 0.2373], ["F", "4c", 0.133, 0.2269, 0.2657], ["F", "4c", 0.2454, 0.48, 0.4767], ["F", "4c", 0.2504, 0.9062, 0.9729]], "relaxed_in": "r²SCAN+U (U = 2.5 eV on Fe)", "starting_structure": "a calculated one from the Alexandria database"}, "values": {"magnetic_order": "antiferromagnetic", "kind_of_order_is_decided_in_this_method": true, "net_moment_μB_per_formula_unit": 0.0, "site_moments_μB": {"Cu": [0.75, -0.75], "Fe": [4.03, -4.03], "F3": [0.08, -0.08], "F4": [0.12, -0.12], "F5": [0.07, -0.07], "F6": [0.08, -0.08], "F7": [0.08, -0.08], "F8": [0.05, -0.05]}, "list_of_orders": [{"order": "the ground state's order (spins opposed in all of the Cu–Fe pairs at 3.18 Å, all of the Cu–Cu pairs at 3.48 Å and all of the Cu–Fe pairs at 3.48 Å)", "energy_meV_per_magnetic_atom": -12.1}, {"order": "spins opposed in none of the Cu–Fe pairs at 3.18 Å, all of the Cu–Cu pairs at 3.48 Å and all of the Cu–Fe pairs at 3.48 Å", "energy_meV_per_magnetic_atom": -10.5}, {"order": "spins opposed in all of the Cu–Fe pairs at 3.18 Å, none of the Cu–Cu pairs at 3.48 Å and all of the Cu–Fe pairs at 3.48 Å", "energy_meV_per_magnetic_atom": -9.9}, {"order": "Cu opposed to Fe (spins opposed in all of the Cu–Fe pairs at 3.18 Å, none of the Cu–Cu pairs at 3.48 Å and all of the Cu–Fe pairs at 3.48 Å)", "energy_meV_per_magnetic_atom": -5.4}, {"order": "parallel spins", "energy_meV_per_magnetic_atom": 0}]}, "ground_state": {"method": "r²SCAN+U", "program": "dft", "energy_above_hull_meV_per_atom": 0}, "notes_on_the_results": {"notes": ["By their coarse meshes of k-points, the list's energies can be several meV off.", "Spins are opposed in all of the Cu–Fe pairs at 3.18 Å and in all of the Cu–Cu pairs at 3.48 Å.", "This is the lowest state found from 19 collinear starts. The list's distances and energies, per Cu or Fe atom, are from rougher runs with fewer k-points, on the structure relaxed from parallel spins. With the two compared states relaxed and with the full k-points, this state lies 12.7 meV per Cu or Fe atom below parallel spins. The list leaves out further states, from −9.2 up.", "The crystal has moments on Cu, which has no U, and in our tests on such compounds the gap in r²SCAN+U was typically a third of HSE06's."]}}